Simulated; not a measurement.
{"formula": "Mg3Pd4Ag", "space_group": "R-3m", "property": "relaxed structure and formation energy", "method": {"name": "r²SCAN", "program": "dft", "known_error": "On alloys and other crystals with few anions or none in our tests, it missed measured formation enthalpies by 0.05 eV per atom and volumes by 1.5% on average. Its competing phases and elements may have used any of our builds. Put on one zero, their energies agreed within 0.13 meV per atom in nine of ten, but about one magnetic run in fifty ended in another state."}, "notes": ["A learned potential took the relaxation's first steps, and DFT finished it. No distortion of lower symmetry was looked for, except any that an order of spins or orbitals brings, so the crystal may be unstable against one.", "The hull is built from a list of measured and predicted phases of these elements, in the same method. Most of those were relaxed by a learned potential and then loosely by DFT, which in a few left the potential's cell as it was.", "In our tests the cohesive energies of 22 transition metals missed by 0.4 eV per atom on average, and a compound carries its elements' errors in proportion.", "The states at the Fermi level are averaged over about 0.1 eV.", "A label such as Mg1 counts that element's sites, in the structure's order.", "The formation energy is relative to hcp Mg, fcc Pd (ferromagnetic in r²SCAN, unlike the real metal; the moments lower that metal by about 10 meV per Pd atom) and fcc Ag.", "Our list of phases has no other structure of this formula, so none was compared."], "caution": "Some of these results are doubtful; see the notes after them.", "values": {"formation_energy_eV_per_atom": -0.585, "energy_above_hull_meV_per_atom": 5, "cohesive_energy_eV_per_atom": 3.64, "band_gap_eV": 0.0, "states_at_fermi_level_per_eV_per_atom": 0.38, "unenhanced_sommerfeld_coefficient_mJ_per_K2_per_mol_of_atoms": 0.9, "density_g_per_cm3": 8.01, "volume_Å3_per_atom": 15.72, "magnetic_order": "none", "dimensions_of_bonding": 3, "is_polar": false, "nearest_neighbours_Å": {"Mg–Pd": 2.66, "Pd–Ag": 2.76}, "neighbours": {"Mg1": "8 Pd (2 at 2.66 and 6 at 2.72 Å) and 6 Mg at 3.19 Å", "Mg2": "8 Pd (3 at 2.69, 2 at 2.75 and 3 at 2.77 Å), 3 Ag at 3.12 Å and 3 Mg at 3.19 Å", "Pd1": "5 Mg (1 at 2.66, 3 at 2.69 and 1 at 2.75 Å), 3 Ag at 2.76 Å and 3 Pd at 3.14 Å", "Pd2": "7 Mg (3 at 2.72, 1 at 2.75 and 3 at 2.77 Å), 1 Ag at 2.79 Å and 6 Pd (3 at 3.10 and 3 at 3.14 Å)", "Ag": "8 Pd (6 at 2.76 and 2 at 2.79 Å) and 6 Mg at 3.12 Å"}, "lowest_mixture_of_other_formulas": [{"formula": "Mg5Pd6Ag", "space_group": "Cmmm", "share_of_atoms": 0.5, "formation_energy_eV_per_atom": -0.637, "structure_is_from": "Alexandria"}, {"formula": "Mg2Pd3", "space_group": "C2/m", "share_of_atoms": 0.417, "formation_energy_eV_per_atom": -0.652, "structure_is_by_analogy": true}, {"formula": "Ag", "share_of_atoms": 0.083}], "energy_above_that_mixture_meV_per_atom": 5}, "structure": {"cell": {"a": 4.46, "c": 21.892}, "sites": [["Mg", "3a", 0, 0, 0], ["Mg", "6c", 0, 0, 0.2471], ["Pd", "6c", 0, 0, 0.1215], ["Pd", "6c", 0, 0, 0.3726], ["Ag", "3b", 0, 0, 0.5]], "relaxed_in": "r²SCAN", "before_relaxation": {"source": "a calculated one from the Alexandria database", "space_group": "R-3m", "cell": {"a": 4.499, "c": 22.131}, "sites": [["Mg", "3a", 0, 0, 0], ["Mg", "6c", 0, 0, 0.2467], ["Pd", "6c", 0, 0, 0.121], ["Pd", "6c", 0, 0, 0.3724], ["Ag", "3b", 0, 0, 0.5]]}}, "notes_on_the_results": {"notes": ["In a separate calculation of its elastic constants at 0 K, a strain lowered the structure's energy, so it came out mechanically unstable. These values are for it undistorted.", "The relaxed crystal is itself among the listed phases, one from Alexandria.", "No lower state came from starting with parallel spins."]}, "run_times": {"relaxation_and_ground_state": ["The learned potential PET-MAD, first guess at the structure, which DFT may not use (8 atoms): 11 s on 4 vCPUs (AMD EPYC).", "r²SCAN single point, 5 runs (8 atoms): from 8 s (256 k-points, light settings) to 16 s (864 k-points) on 4 vCPUs (AMD EPYC), summing to 57 s.", "r²SCAN relaxation (8 atoms, 338 k-points, 4 steps): 14 s on 4 vCPUs (AMD EPYC).", "r²SCAN relaxation (8 atoms, 864 k-points, 4 steps): 12 s on 16 vCPUs (AMD EPYC).", "r²SCAN single point with band energies (8 atoms, 392 k-points, bands at 180 k-points): 17 s on 4 vCPUs (AMD EPYC).", "Together these used 9.8 vCPU-minutes."]}}